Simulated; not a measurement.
{"formula": "BaNiMo2O8", "space_group": "R-3", "property": "lattice thermal conductivity", "of": {"temperature_K": 600}, "method": {"name": "the phonons' Boltzmann equation with three-phonon, four-phonon and isotope scattering but none by spins, and wave-like tunnelling between branches, on forces from r²SCAN+U", "program": "The DFT code, phono3py 4.13 and FourPhonon 1.3, with our own scripts for the force constants", "known_error": "In our test of r²SCAN near 300 K on 7 crystals with such strongly damped phonons, it was typically a factor of 1.4 from the measured value, and mostly too low. None of those was a metal or a magnet, or held hydrogen."}, "notes": ["The crystal is taken as perfectly ordered, and any mixing of its elements on one kind of site, as in a solid solution, would usually lower the conductivity, and greatly if their masses differ widely.", "The conductivity is a mean over directions, for the perfect lattice as it is at 0 K, whether or not that survives to this temperature.", "The force constants were fitted to the forces in 118 randomly displaced supercells, with Born charges found by perturbation theory with PBEsol+U, on the crystal as relaxed in that, with a U of 4.38 eV on Mo and 6.2 eV on Ni.", "The forces are those of the ferromagnetic state that was calculated, at 0 K. Heat that the spins carry is left out, and so is their scattering of phonons. That scattering would lower the lattice's part, above all where the spins are disordered. In our test at 300 K, MnF₂, MnO and MnTe, and NiO and Fe₂O₃ with a U, came out at 0.7 to 1.4 times their measured conductivities, but Cr₂O₃ at 3.4 times.", "The strongest bonds set the cubic forces' share, which says little of a loosely held atom.", "The carriers' medians are weighted by the heat that each mode carries, and that of the free path needn't be the product of the other two. These medians follow whichever modes still carry the heat, so more scattering can raise them.", "Branches are counted from the lowest at each wavevector.", "The phonons' mesh has 729 wavevectors, and a listed mode's share of the heat is that of all its equivalent wavevectors together. The modes nearest Γ also stand for the longer waves that the mesh misses, so their shares, and those of the lowest frequencies, depend on the mesh. The four-phonon rates are sampled at random, so the lifetime and share of a mode that is scattered mostly that way can be far off.", "Tunnelling between branches is in the conductivity, and is left out of the shares of the heat and of the medians.", "The heat capacity and the diffusivity too are the vibrations' alone.", "Wavevectors q are in the reciprocal axes of the conventional cell.", "The remaining notes are on the crystal's structure and ground state.", "In our tests on oxides of divalent Mn or Ni, the gap in r²SCAN with a U was mostly too narrow, by up to 1.8 eV.", "r²SCAN+U can choose the wrong magnetic order, or give one to a crystal that really has none."], "caution": "Some of these results are doubtful; see the notes after them.", "structure": {"cell": {"a": 5.174, "c": 22.037}, "sites": [["Ba", "3a", 0, 0, 0], ["Ni", "3b", 0, 0, 0.5], ["Mo", "6c", 0, 0, 0.2391], ["O", "6c", 0, 0, 0.3192], ["O", "18f", 0.0048, 0.3437, 0.1132]], "relaxed_in": "r²SCAN+U (U = 2.4 eV on Ni and 2.7 eV on Mo)", "starting_structure": "a calculated one from the Alexandria database"}, "values": {"conductivity_W_per_m_K": 1.1, "conductivity_by_axis_W_per_m_K": {"a": 1.2, "b": 1.2, "c": 0.85}, "isotopically_pure_conductivity_W_per_m_K": 1.1, "conductivity_in_100_nm_grains_W_per_m_K": 1.0, "conductivity_by_axis_within_one_100_nm_grain_W_per_m_K": {"a": 1.1, "b": 1.1, "c": 0.81}, "frequency_below_which_heat_is_carried_in_100_nm_grains_cm-1": {"50%": 50, "90%": 319}, "percent_of_heat_by_the_lowest_three_branches_in_100_nm_grains": 57, "lattice_thermal_diffusivity_mm2_per_s": 0.4, "isochoric_heat_capacity_MJ_per_m3_K": 2.66, "heat_carriers": {"median_free_path_nm": 3.4, "median_speed_km_per_s": 2.1, "median_lifetime_ps": 1.5, "percent_of_heat_capacity_that_carries_half_the_heat": 1.1}, "frequency_below_which_heat_is_carried_cm-1": {"50%": 47, "90%": 313}, "percent_of_heat_by_frequency_cm-1": {"0 to 50": 53, "50 to 100": 16, "100 to 150": 6, "150 to 200": 6, "200 to 250": 4, "250 to 300": 2, "300 to 350": 5, "350 to 400": 3, "over 400": 4}, "percent_of_heat_by_branch": {"1": 20, "2": 24, "3": 16, "4": 4, "5": 3, "6": 3, "7 to 36": 29}, "modes_that_carry_the_most_heat": [{"branch": 2, "at": "q = (1/9, 0, 0)", "equivalent_wavevectors": 6, "frequency_cm-1": 23, "speed_km_per_s": 3.3, "lifetime_ps": 6.8, "percent_of_heat": 5.0}, {"branch": 3, "at": "q = (1/9, 0, 0)", "equivalent_wavevectors": 6, "frequency_cm-1": 38, "speed_km_per_s": 4.5, "lifetime_ps": 3.0, "percent_of_heat": 4.0}, {"branch": 2, "at": "q = (1/9, 0, 1/3)", "equivalent_wavevectors": 6, "frequency_cm-1": 19, "speed_km_per_s": 2.5, "lifetime_ps": 11, "percent_of_heat": 3.7}, {"branch": 1, "at": "q = (1/9, 0, 0)", "equivalent_wavevectors": 6, "frequency_cm-1": 19, "speed_km_per_s": 2.9, "lifetime_ps": 6.3, "percent_of_heat": 3.5}, {"branch": 3, "at": "q = (0, 1/9, 1/3)", "equivalent_wavevectors": 6, "frequency_cm-1": 38, "speed_km_per_s": 3.9, "lifetime_ps": 3.6, "percent_of_heat": 2.8}, {"branch": 2, "at": "q = (0, 1/9, 1/3)", "equivalent_wavevectors": 6, "frequency_cm-1": 30, "speed_km_per_s": 3.3, "lifetime_ps": 3.5, "percent_of_heat": 2.0}, {"branch": 1, "at": "q = (0, 1/9, 1/3)", "equivalent_wavevectors": 6, "frequency_cm-1": 24, "speed_km_per_s": 2.6, "lifetime_ps": 5.4, "percent_of_heat": 1.9}, {"branch": 3, "at": "q = (1/9, 0, 1/3)", "equivalent_wavevectors": 6, "frequency_cm-1": 47, "speed_km_per_s": 4.4, "lifetime_ps": 1.8, "percent_of_heat": 1.9}], "heat_capacity_weighted_anharmonic_linewidth_percent_of_frequency": 7.9, "that_linewidth_without_four_phonon_scattering_percent": 5.2, "cubic_forces_at_classical_thermal_displacements_percent_of_harmonic": 21, "four_phonon_percent_of_heat_carrying_phonons_scattering": 24, "tunnelling_percent_of_conductivity": 42}, "ground_state": {"method": "r²SCAN+U", "program": "dft", "energy_above_hull_meV_per_atom": 74, "magnetic_order": "ferromagnetic", "kind_of_order_is_decided_in_this_method": false}, "notes_on_the_results": {"notes": ["The conductivity would be 21% higher without four-phonon scattering, and unchanged in the relaxation-time approximation.", "Our own correction for the longest sound waves, which phono3py's mesh samples poorly, gives 7% of the conductivity.", "The grains' walls are taken to scatter every phonon. The conductivity in grains includes 0.45 W/(m K) of tunnelling, which was calculated again with the walls' scattering added to the modes' widths. The values by axis within one grain include tunnelling.", "Tunnelling isn't calculated again for the mean values without four-phonon scattering and with one isotope of each element, but is held at 0.45 W/(m K).", "By the fitted force constants, the lowest optical mode at Γ is 78 cm⁻¹, moving the atoms mostly perpendicular to c, with 72% of its kinetic energy on Ba, 12% on O and 11% on Mo; and the lowest mode of the waves that double the cell, at q = (0, 1/2, 1), is 40 cm⁻¹, with 56% of its kinetic energy on Ba, 19% on O and 17% on Mo. Under 40 cm⁻¹ the fit can be off by tens of cm⁻¹, and can hide a weak instability. A mode can be low because its atoms are heavy, so these shares needn't show which atom is held most loosely.", "At 600 K its phonons are strongly damped. Heat then also shifts their frequencies, which is left out, and can change the value by a third or more.", "A separate calculation of its harmonic spectrum, by frozen waves, found no imaginary mode at its own wavevectors.", "The remaining notes are on the crystal's structure and ground state.", "The magnetic order is undecided, since the lowest states are too close to rank with confidence."]}, "run_times": {"this_property": ["Drawing of randomly displaced supercells: 2 s on 4 vCPUs (Intel Xeon).", "r²SCAN+U single point, 118 runs (spin-polarised): from 6 s (36 atoms, 2×2×2 k-mesh) to 40 s (60 atoms, 12 k-points) on 16 vCPUs, summing to 34 min.", "r²SCAN+U single point, 4 runs (36 atoms, 6 k-points, spin-polarised): 31 to 38 s each on 4 vCPUs (Intel Xeon), summing to 2.2 min.", "PBEsol+U single point, 2 runs (12 atoms, spin-polarised): 6 s (49 k-points) and 14 s (245 k-points) on 4 vCPUs (Intel Xeon).", "PBEsol+U relaxation (12 atoms, 49 k-points, spin-polarised, 7 steps): 11 s on 4 vCPUs (Intel Xeon).", "PBEsol+U single point with band energies (12 atoms, 245 k-points, bands at 70 k-points, spin-polarised): 16 s on 16 vCPUs (AMD EPYC).", "PBEsol+U single point with band energies (12 atoms, 245 k-points, bands at 30 k-points, spin-polarised): 22 s on 4 vCPUs (Intel Xeon).", "PBEsol+U DFPT permittivity and Born charges with their ground state (12 atoms, 81 k-points, further k-points of its own for the field's response, spin-polarised): 24 s on 16 vCPUs (AMD EPYC).", "phono3py and FourPhonon, phonon Boltzmann transport with three-phonon scattering and randomly sampled four-phonon processes, after a fit of force constants to given forces (12 atoms, 729 three-phonon q-points): 4.3 min on 16 vCPUs (Intel Xeon).", "Together these used 11 vCPU-hours."]}}